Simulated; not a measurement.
{"formula": "Rb3Sc(PO4)2", "space_group": "P-3m1", "property": "effective masses", "method": {"name": "r²SCAN without spin–orbit coupling or phonons, as the bare bands' conductivity masses, averaged over each edge's carriers at 300 K", "program": "The DFT code and BoltzTraP2 26.3.1", "known_error": "We have no test on bands as narrow as its holes', whose masses depend strongly on the functional, and whose real carriers often hop as small polarons, while in our tests the electrons' masses of 12 semiconductors were 8% off HSE06's."}, "notes": ["A carrier's mass is the harmonic mean over directions.", "The distance to the next band is the least at one k-point, among the states within 0.1 eV of the edge.", "The remaining notes are on the crystal's structure and ground state.", "The gap in r²SCAN is typically 20 to 30% too narrow, by our tests."], "structure": {"cell": {"a": 5.53, "c": 8.039}, "sites": [["Rb", "1a", 0, 0, 0], ["Rb", "2d", "1/3", "2/3", 0.2427], ["Sc", "1b", 0, 0, 0.5], ["P", "2d", "1/3", "2/3", 0.7128], ["O", "2d", "1/3", "2/3", 0.9017], ["O", "6i", 0.1807, 0.8193, 0.6483]], "relaxed_in": "r²SCAN", "starting_structure": "a calculated one, made by putting other elements into a structure from the Materials Project or the Crystallography Open Database and relaxing it with the learned potential PET-OMat"}, "values": {"electron_mass_mₑ": 1.9, "electron_masses_by_direction_mₑ": {"in the ab plane": 1.3, "along c": 13}, "electron_density_of_states_mass_mₑ": 2.2, "effective_density_of_conduction_states_at_300_K_per_cm3": 8e+19, "conduction_bottom_at": "Γ", "distance_to_the_next_conduction_band_eV": 0.19, "hole_mass_mₑ": 4.1, "hole_masses_by_direction_mₑ": {"in the ab plane": 5.1, "along c": 2.9}, "hole_density_of_states_mass_mₑ": 11, "effective_density_of_valence_states_at_300_K_per_cm3": 8.5e+20, "valence_top_at": "A", "distance_to_the_next_valence_band_eV": 0.0}, "ground_state": {"method": "r²SCAN", "program": "dft", "energy_above_hull_meV_per_atom": 0, "magnetic_order": "none"}, "notes_on_the_results": {"notes": ["Two bands meet at the valence top, to within 5 meV."]}, "run_times": {"this_property": ["r²SCAN single point with band energies (14 atoms, 48 k-points, bands at 38 k-points): 10 s on 4 vCPUs (Intel Xeon).", "r²SCAN single point with band energies, 4 runs (14 atoms, 48 k-points): from 6 s (bands at 225 k-points) to 11 s (bands at 320 k-points) on 16 vCPUs (AMD EPYC), summing to 35 s.", "BoltzTraP2, band interpolation and Boltzmann transport (14 atoms, 8 bands, 485 irreducible k-points): 10 s on 4 vCPUs (Intel Xeon).", "Together these used 11 vCPU-minutes."]}}